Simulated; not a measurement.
{"material": "amorphous SiO₂/largely crystalline HfO₂ with an oxide layer of 75% Sn and 25% Lu", "family": "dipole layers between amorphous silica and largely crystalline hafnia", "design": {"dopant": "Lu", "codopant": "Sn", "share": 75}, "added_cations_1e14_per_cm2": {"Lu": 1.81, "Sn": 5.44}, "method": "Learned potentials made this structure. NEP89 quenched the two films, and PET-MAD relaxed them, and then, with every mass set to 25 u, melted the middle of the stack at 5000 K, held it at 3200 K for 4.5 ps, cooled it to 1400 K in 9 ps and then to 100 K, and relaxed it. r²SCAN at 500 eV (PAW, Γ point, dipole correction) then relaxed it for up to 12 steps, towards 0.12 eV/Å. Atoms tagged 0 stayed where the potentials put them, and those tagged 2 moved as one body. The undoped stacks' and crystalline oxides' values were calculated beforehand in the DFT code, with the same PAW files. A threshold shift is the vacuum step of a blank, which is the same stack with a layer of HfO₂, less this stack's.", "check_against_measurements": "This method missed its check: for six elements, differences between mean shifts were 0.32 V off, where 0.25 was allowed and predicting no change gives 0.44. That supports a large change's direction, and not its size. The other quantities are unchecked. No measured shift was compared for Lu. No measured shift was compared for Sn.", "limits": "There is no silicon channel, gate metal or fixed charge, and the layer was put at the interface by hand. The potentials have no explicit long-range electrostatics. PET-MAD's energies favour large dipoles more than r²SCAN's do, so it probably exaggerates differences between layers. The slab's free faces can set its gap. The melt's height is fixed by an assumed volume for each oxide, which the added thickness mostly repeats.", "note": "This is one small glass. Its step scatters from glass to glass by 0.6 to 1.2 V, depending on the layer, so only the mean of many is a prediction. A state's shares are as the DFT code divides it among the atoms, and another division would give other shares.", "zero_of_the_shifts": "The blank only adds HfO₂ to HfO₂, which should shift nothing, yet its vacuum step lies 0.26 ± 0.05 V from that of the stack with no layer, for an unknown cause. So the zero of these shifts is unsure by about that much, and those from the blank were mostly more negative than the measured ones. This layer's mean shift is negative from the blank and positive from the stack with no layer, so the calculation doesn't show which way it moves a threshold.", "threshold_shift_of_all_cells_V": {"mean": -0.09, "standard_error": 0.071, "cells": 122, "mean_from_the_stack_with_no_layer": 0.162}, "left_out_of_the_mean_because": "the gap was under 0.2 eV", "r2SCAN": {"vacuum_step_hafnia_less_silica_eV": -1.017, "slab_gap_eV": 0.004, "highest_filled_state_shares": {"Si": 0.0, "O": 0.94, "Hf": 0.04, "Sn": 0.02, "Lu": 0.0}, "lowest_empty_state_shares": {"Si": 0.02, "O": 0.55, "Hf": 0.0, "Sn": 0.42, "Lu": 0.01}, "threshold_shift_V": -1.125, "largest_force_left_eV_per_angstrom": 0.105, "dopants": {"Lu": {"effective_coordination_number": 5.79, "oxygen_bond_angstrom": 2.217, "share_of_its_oxygens_on_Si": 0.27, "share_of_its_oxygens_on_Hf": 0.64}, "Sn": {"effective_coordination_number": 4.7, "oxygen_bond_angstrom": 2.026, "share_of_its_oxygens_on_Si": 0.5, "share_of_its_oxygens_on_Hf": 0.41}}, "Si_O_Si_bridges": 40, "oxygens_on_one_Si": 16, "O_O_bonds": 0}, "structure_from_the_learned_potentials": {"cell_angstrom": [10.5, 10.5, 29.0], "elements": "Si Si O O O Si O Si Si O O Si O O Si O O O O O O Si O O Si Si Si Si O O O Si O O O O Si O Si O O O O O Si O O O Si O O Si O Si O O Si O O O Si O Si O O O O O Si O Si O Hf O Hf O O O O O O O O O Hf Hf Hf Hf O O O O O O O Hf Hf Hf O O O O O Hf Hf O O O O Hf O Hf O O O Hf O Hf Hf O Hf O O Hf O O O O Hf Hf Hf O Hf O O O O O Hf O Hf O O O O O Sn O Sn O Sn O Sn O Sn O O Lu O O O O O O O Lu Sn", "tags": "11010011101110000100101101000010011000100000001101111100010111110011101111111111112121212122211211222122222122221212212212121221212111212111122211111111111111111111111", "positions_angstrom": [[0.31, 7.952, 17.134], [5.747, 7.541, 9.332], [6.332, 1.3, 5.017], [2.597, 4.09, 12.259], [5.314, 8.679, 8.224], [4.929, 1.329, 5.871], [4.094, 2.321, 11.075], [7.703, 3.191, 10.211], [2.747, 0.247, 14.235], [9.841, 3.925, 6.744], [6.52, 2.033, 10.074], [7.131, 10.495, 12.495], [0.311, 4.526, 11.018], [1.359, 10.039, 5.264], [8.41, 9.022, 7.211], [3.289, 8.158, 5.444], [5.456, 6.79, 6.24], [7.156, 4.292, 11.237], [3.045, 9.826, 7.457], [9.927, 9.384, 6.782], [4.532, 6.63, 9.838], [8.284, 3.799, 7.206], [1.345, 2.124, 11.11], [7.614, 9.105, 13.22], [10.483, 0.13, 5.909], [8.802, 7.985, 12.917], [7.74, 1.018, 5.791], [6.879, 6.454, 6.935], [4.402, 2.863, 5.951], [0.426, 1.409, 6.779], [7.69, 1.461, 18.712], [3.821, 6.833, 6.223], [3.861, 0.31, 5.18], [2.86, 1.465, 13.155], [3.831, 7.043, 17.47], [8.003, 7.577, 6.606], [0.567, 2.962, 7.17], [3.082, 6.84, 7.701], [0.185, 3.044, 10.367], [7.867, 2.301, 6.778], [8.279, 9.181, 8.803], [9.19, 0.723, 5.038], [6.716, 6.516, 8.554], [3.444, 5.372, 5.596], [4.472, 10.071, 8.23], [1.948, 3.514, 6.596], [4.78, 5.427, 15.489], [4.432, 0.177, 9.707], [2.856, 9.693, 5.826], [8.472, 6.572, 13.52], [5.621, 0.236, 11.921], [3.472, 5.816, 8.914], [6.529, 8.277, 10.517], [5.152, 6.674, 14.519], [8.104, 3.951, 8.798], [0.556, 2.949, 8.788], [3.469, 4.04, 6.546], [10.246, 8.454, 13.537], [7.447, 10.14, 6.573], [8.425, 9.937, 16.171], [5.22, 1.227, 10.688], [1.64, 6.608, 12.264], [1.721, 5.233, 11.458], [1.401, 8.205, 15.957], [3.98, 4.497, 8.051], [5.157, 0.792, 7.404], [2.329, 5.444, 9.948], [9.162, 2.511, 10.611], [2.73, 2.508, 11.926], [7.414, 4.981, 6.51], [8.011, 8.952, 10.373], [8.995, 8.011, 11.255], [7.794, 6.999, 19.769], [6.687, 6.848, 18.002], [7.707, 0.025, 20.064], [4.61, 4.568, 18.156], [7.211, 3.906, 17.609], [6.012, 9.628, 17.078], [6.903, 3.767, 14.65], [7.313, 1.252, 13.434], [5.953, 2.966, 20.373], [5.765, 10.493, 20.27], [2.424, 9.592, 23.974], [1.894, 0.297, 20.054], [2.422, 2.908, 22.449], [4.342, 8.753, 16.378], [5.922, 8.157, 22.454], [4.804, 6.499, 19.23], [4.172, 6.753, 21.969], [1.81, 5.725, 15.085], [9.424, 9.588, 23.979], [7.672, 9.275, 22.162], [2.422, 1.532, 23.921], [9.536, 8.032, 20.452], [3.531, 9.818, 17.911], [4.174, 0.242, 23.546], [5.717, 3.803, 16.34], [1.013, 5.484, 19.578], [2.423, 6.782, 23.924], [0.672, 9.275, 22.159], [0.675, 6.754, 21.968], [5.538, 1.814, 16.436], [0.672, 4.025, 22.156], [5.922, 2.908, 22.449], [7.674, 0.241, 23.547], [2.42, 4.34, 23.975], [7.671, 6.755, 21.968], [3.047, 5.54, 19.911], [4.171, 1.504, 21.965], [7.673, 5.492, 23.548], [0.675, 1.503, 21.963], [9.423, 2.908, 22.448], [9.13, 5.43, 19.539], [5.924, 4.336, 23.978], [5.847, 7.862, 20.341], [4.172, 5.492, 23.55], [7.674, 1.504, 21.964], [2.883, 5.202, 16.595], [0.673, 5.491, 23.547], [9.423, 6.778, 23.922], [0.588, 1.802, 19.707], [4.173, 4.026, 22.161], [9.822, 0.196, 20.076], [9.423, 8.158, 22.453], [2.119, 3.126, 20.342], [4.176, 9.278, 22.158], [9.423, 1.528, 23.917], [1.413, 4.67, 17.924], [2.424, 8.158, 22.452], [3.848, 10.254, 19.852], [0.674, 0.242, 23.545], [3.516, 3.361, 16.204], [4.094, 3.496, 19.771], [0.968, 1.694, 17.785], [5.922, 9.586, 23.983], [2.084, 9.481, 13.435], [9.423, 4.338, 23.976], [2.565, 8.453, 20.341], [7.691, 3.802, 19.472], [3.902, 1.708, 18.968], [0.67, 9.122, 19.796], [5.924, 1.526, 23.916], [7.673, 4.026, 22.159], [5.92, 6.777, 23.924], [7.907, 8.961, 18.844], [6.065, 7.716, 15.429], [0.28, 10.302, 12.425], [10.114, 0.961, 14.015], [8.676, 2.391, 14.239], [1.813, 0.784, 15.429], [7.169, 0.848, 16.885], [3.793, 7.615, 14.509], [7.561, 8.237, 16.853], [9.179, 3.943, 13.242], [7.435, 4.965, 13.08], [0.234, 9.455, 17.804], [9.459, 2.936, 20.297], [3.227, 1.406, 16.948], [5.778, 6.131, 13.158], [0.857, 7.218, 18.545], [6.411, 5.386, 19.972], [8.738, 2.005, 16.172], [4.043, 10.344, 15.111], [8.023, 10.405, 11.099], [9.382, 7.35, 16.706], [10.409, 0.548, 16.277], [1.687, 7.446, 14.081]]}, "structure_after_r2SCAN": {"cell_angstrom": [10.5, 10.5, 29.0], "elements": "Si Si O O O Si O Si Si O O Si O O Si O O O O O O Si O O Si Si Si Si O O O Si O O O O Si O Si O O O O O Si O O O Si O O Si O Si O O Si O O O Si O Si O O O O O Si O Si O Hf O Hf O O O O O O O O O Hf Hf Hf Hf O O O O O O O Hf Hf Hf O O O O O Hf Hf O O O O Hf O Hf O O O Hf O Hf Hf O Hf O O Hf O O O O Hf Hf Hf O Hf O O O O O Hf O Hf O O O O O Sn O Sn O Sn O Sn O Sn O O Lu O O O O O O O Lu Sn", "tags": "11010011101110000100101101000010011000100000001101111100010111110011101111111111112121212122211211222122222122221212212212121221212111212111122211111111111111111111111", "positions_angstrom": [[0.328, 7.937, 17.053], [5.734, 7.535, 9.323], [6.332, 1.3, 5.017], [2.538, 4.096, 12.18], [5.314, 8.679, 8.224], [4.929, 1.329, 5.871], [4.02, 2.33, 10.977], [7.671, 3.176, 10.18], [2.785, 0.27, 14.147], [9.841, 3.925, 6.744], [6.486, 2.026, 10.032], [7.102, 10.496, 12.505], [0.256, 4.514, 10.963], [1.359, 10.039, 5.264], [8.41, 9.022, 7.211], [3.289, 8.158, 5.444], [5.456, 6.79, 6.24], [7.12, 4.268, 11.213], [3.045, 9.826, 7.457], [9.927, 9.384, 6.782], [4.524, 6.618, 9.839], [8.284, 3.799, 7.206], [1.244, 2.065, 11.159], [7.529, 9.059, 13.176], [10.483, 0.13, 5.909], [8.749, 7.99, 12.86], [7.74, 1.018, 5.791], [6.879, 6.454, 6.935], [4.402, 2.863, 5.951], [0.426, 1.409, 6.779], [7.752, 1.456, 18.634], [3.821, 6.833, 6.223], [3.861, 0.31, 5.18], [2.895, 1.526, 13.129], [3.843, 7.06, 17.365], [8.003, 7.577, 6.606], [0.567, 2.962, 7.17], [3.082, 6.84, 7.701], [0.126, 3.022, 10.344], [7.867, 2.301, 6.778], [8.279, 9.181, 8.803], [9.19, 0.723, 5.038], [6.716, 6.516, 8.554], [3.444, 5.372, 5.596], [4.472, 10.071, 8.23], [1.948, 3.514, 6.596], [4.8, 5.438, 15.395], [4.422, 0.149, 9.718], [2.856, 9.693, 5.826], [8.515, 6.585, 13.523], [5.61, 0.317, 11.931], [3.465, 5.814, 8.903], [6.492, 8.306, 10.512], [5.17, 6.687, 14.43], [8.104, 3.951, 8.798], [0.556, 2.949, 8.788], [3.469, 4.04, 6.546], [10.201, 8.539, 13.429], [7.447, 10.14, 6.573], [8.473, 9.944, 16.097], [5.184, 1.246, 10.655], [1.559, 6.614, 12.204], [1.656, 5.236, 11.387], [1.349, 8.242, 15.81], [3.98, 4.497, 8.051], [5.157, 0.792, 7.404], [2.28, 5.468, 9.9], [9.116, 2.466, 10.582], [2.688, 2.516, 11.872], [7.414, 4.981, 6.51], [7.976, 8.959, 10.357], [8.957, 7.988, 11.211], [7.876, 7.008, 19.656], [6.716, 6.866, 17.914], [7.87, 0.032, 19.988], [4.652, 4.608, 18.06], [7.256, 3.927, 17.544], [6.05, 9.642, 16.993], [6.948, 3.797, 14.59], [7.36, 1.185, 13.512], [6.053, 2.974, 20.251], [5.878, 10.438, 20.194], [2.53, 9.593, 23.867], [1.994, 0.28, 19.974], [2.528, 2.909, 22.341], [4.377, 8.766, 16.292], [6.027, 8.158, 22.347], [4.801, 6.528, 19.14], [4.278, 6.754, 21.861], [1.806, 5.709, 15.039], [9.53, 9.589, 23.872], [7.778, 9.276, 22.054], [2.527, 1.533, 23.814], [9.629, 8.033, 20.328], [3.582, 9.837, 17.806], [4.28, 0.244, 23.438], [5.746, 3.832, 16.28], [1.062, 5.457, 19.503], [2.528, 6.783, 23.816], [0.778, 9.276, 22.051], [0.781, 6.756, 21.86], [5.589, 1.838, 16.373], [0.778, 4.026, 22.048], [6.028, 2.91, 22.341], [7.779, 0.242, 23.44], [2.526, 4.341, 23.868], [7.777, 6.756, 21.86], [3.086, 5.546, 19.812], [4.277, 1.505, 21.857], [7.779, 5.493, 23.44], [0.781, 1.504, 21.856], [9.529, 2.909, 22.341], [9.173, 5.439, 19.442], [6.03, 4.338, 23.87], [5.905, 7.926, 20.224], [4.278, 5.493, 23.442], [7.78, 1.505, 21.857], [2.908, 5.196, 16.545], [0.779, 5.492, 23.439], [9.529, 6.78, 23.814], [0.705, 1.803, 19.642], [4.279, 4.027, 22.053], [9.934, 0.192, 19.965], [9.529, 8.159, 22.345], [2.215, 3.126, 20.241], [4.282, 9.279, 22.05], [9.528, 1.529, 23.81], [1.445, 4.632, 17.856], [2.53, 8.159, 22.344], [3.922, 10.235, 19.761], [0.779, 0.244, 23.437], [3.557, 3.375, 16.138], [4.176, 3.499, 19.674], [1.084, 1.672, 17.715], [6.028, 9.587, 23.875], [2.064, 9.547, 13.288], [9.529, 4.339, 23.868], [2.706, 8.426, 20.2], [7.787, 3.801, 19.388], [4.003, 1.707, 18.894], [0.779, 9.093, 19.703], [6.03, 1.527, 23.808], [7.779, 4.027, 22.051], [6.026, 6.778, 23.816], [7.969, 8.972, 18.763], [6.071, 7.731, 15.342], [0.254, 10.334, 12.541], [10.131, 1.053, 13.948], [8.64, 2.481, 14.221], [1.836, 0.749, 15.349], [7.207, 0.849, 16.808], [3.794, 7.62, 14.387], [7.584, 8.249, 16.768], [9.187, 3.944, 13.131], [7.46, 4.997, 13.012], [0.282, 9.438, 17.726], [9.568, 2.946, 20.173], [3.258, 1.429, 16.889], [5.816, 6.157, 13.073], [0.923, 7.197, 18.431], [6.419, 5.427, 19.922], [8.792, 2.018, 16.12], [4.08, 10.322, 14.981], [8.042, 10.403, 11.13], [9.393, 7.336, 16.654], [10.463, 0.565, 16.273], [1.738, 7.398, 14.017]]}, "run_times": ["melt and quench of 2 cells with the learned potential PET-MAD, 64 runs (167 atoms): 2,305 to 6,877 s each on 4 vCPUs (AMD EPYC, Intel Xeon).", "r²SCAN relaxation, 128 runs (167 atoms): 154 to 1,148 s each on 16 vCPUs (AMD EPYC, Intel Xeon).", "HSE06 single point, 4 runs (167 atoms): 559 to 958 s each on 16 vCPUs (AMD EPYC, Intel Xeon)."]}